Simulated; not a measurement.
{"material": "NiAl(110) on NbSi₂(0001) (C40 structure)", "family": "metal films on silicides and a germanide", "design": {"metal": "NiAl(110)", "substrate": "NbSi2(0001)"}, "interface": "NiAl(110) on NbSi₂(0001) (C40 structure)", "metal_structure": "caesium chloride", "model": "A clean film on a clean face, at 0 K. It is strained to a common cell with at least six of its atoms to a layer, and never to a smaller one or a multiple of that, even where the two lattices match, so it usually meets the face at many different sites. The work of adhesion is the work to part them, or twice the metal's surface energy if that is less. The contact angle follows from it by the Young–Dupré equation.", "method": "r²SCAN+rVV10 with PAW at 450 eV, in the DFT code. The learned potential PET-MAD searched for the face's reconstruction and the film's placing, and DFT relaxed the lowest that it found, with the ceramic's lower half held and the film's outer layers rigid. There is no dipole correction. Each material's crystal and surface energy, and an insulator's band edges, were calculated once beforehand, and aren't among this design's timed runs.", "check_against_measurements": {"summary": "No measurement of wetting was found for these crystals, so the values are unchecked. On insulating oxides and halides, the same method's changes were 0.73 J/m² off, against 0.84 for predicting none.", "properties": {}}, "warnings": ["The film is perfectly ordered, and none of its elements is let gather at a face. Its contact angle is only formal."], "work_of_adhesion_J_per_m2": 3.62, "work_to_part_J_per_m2": 3.62, "work_to_part_before_sides_relax_J_per_m2": 4.64, "work_to_part_by_PET_MAD_J_per_m2": 2.96, "given_back_as_sides_relax_J_per_m2": {"film": 0.98, "ceramic": 0.03}, "contact_angle_degrees": 36, "metal_surface_energy_J_per_m2": 2.0, "ceramic_surface_energy_mean_of_both_faces_J_per_m2": 2.64, "first_layer_above_highest_ceramic_atom_angstrom": 2.09, "first_layer_to_nearest_ceramic_atom": {"Al–Nb": {"least_angstrom": 2.61, "mean_angstrom": 2.83, "film_atoms": 7, "film_atoms_near_the_least": 6, "near_means_within_angstrom": 0.35}, "Al–Si": {"least_angstrom": 2.64, "mean_angstrom": 2.95, "film_atoms": 7, "film_atoms_near_the_least": 5, "near_means_within_angstrom": 0.35}, "Ni–Nb": {"least_angstrom": 2.96, "mean_angstrom": 3.04, "film_atoms": 7, "film_atoms_near_the_least": 7, "near_means_within_angstrom": 0.35}, "Ni–Si": {"least_angstrom": 2.19, "mean_angstrom": 2.27, "film_atoms": 7, "film_atoms_near_the_least": 7, "near_means_within_angstrom": 0.35}}, "in_the_top_angstrom_of_a_cell_of_the_bare_face": "2 Si and 1 Nb", "area_angstrom2": 79.3, "film_principal_strains": [0.0463, -0.0626], "angle_as_laid_between_film_shortest_in_plane_bond_and_face_shortest_repeat_degrees": 0.0, "k_mesh": [5, 2, 1], "crystals": ["NbSi₂ is indexed in P6222, with a = 4.783 Å, c = 6.579 Å, as DFT relaxed it. It started from the Crystallography Open Database's entry 1532204, which PET-MAD relaxed first.", "NiAl is indexed in Pm-3m, with a = 2.857 Å, as DFT relaxed it. It started from the Crystallography Open Database's entry 9008802, which PET-MAD relaxed first."], "structure_relaxed_by_PET_MAD": {"cell_angstrom": [[4.783, 0.0, 0.0], [0.0, 16.57, 0.0], [0.0, 0.0, 30.46]], "elements": ["Nb", "Nb", "Nb", "Nb", "Si", "Si", "Si", "Si", "Si", "Si", "Si", "Si", "Nb", "Nb", "Nb", "Nb", "Si", "Si", "Si", "Si", "Si", "Si", "Si", "Si", "Nb", "Nb", "Nb", "Nb", "Si", "Si", "Si", "Si", "Si", "Si", "Si", "Si", "Nb", "Nb", "Nb", "Nb", "Si", "Si", "Si", "Si", "Si", "Si", "Si", "Si", "Nb", "Nb", "Nb", "Nb", "Si", "Si", "Si", "Si", "Si", "Si", "Si", "Si", "Nb", "Nb", "Nb", "Nb", "Si", "Si", "Si", "Si", "Si", "Si", "Si", "Si", "Al", "Al", "Al", "Al", "Al", "Al", "Al", "Ni", "Ni", "Ni", "Ni", "Ni", "Ni", "Ni", "Al", "Al", "Al", "Al", "Al", "Al", "Al", "Ni", "Ni", "Ni", "Ni", "Ni", "Ni", "Ni", "Al", "Al", "Al", "Al", "Al", "Al", "Al", "Ni", "Ni", "Ni", "Ni", "Ni", "Ni", "Ni", "Al", "Al", "Al", "Al", "Al", "Al", "Al", "Ni", "Ni", "Ni", "Ni", "Ni", "Ni", "Ni"], "positions_angstrom": [[1.197, 2.074, 5.577], [3.588, 6.216, 5.577], [1.197, 10.359, 5.577], [3.588, 14.501, 5.577], [3.56, 0.678, 5.501], [1.168, 4.82, 5.501], [3.56, 8.963, 5.501], [1.168, 13.105, 5.501], [3.618, 3.471, 5.5], [1.226, 7.613, 5.5], [3.618, 11.756, 5.5], [1.226, 15.898, 5.5], [3.588, 2.073, 7.74], [1.196, 6.215, 7.74], [3.588, 10.358, 7.74], [1.196, 14.5, 7.74], [1.266, 3.479, 7.698], [3.658, 7.622, 7.698], [1.266, 11.764, 7.698], [3.658, 15.907, 7.698], [1.125, 0.667, 7.698], [3.516, 4.809, 7.698], [1.125, 8.952, 7.698], [3.516, 13.094, 7.698], [2.392, 0.0, 9.91], [0.0, 4.143, 9.91], [2.392, 8.285, 9.91], [0.0, 12.428, 9.91], [0.0, 1.315, 9.91], [2.392, 5.458, 9.91], [0.0, 9.6, 9.91], [2.392, 13.743, 9.91], [2.392, 2.828, 9.91], [0.0, 6.97, 9.91], [2.392, 11.113, 9.91], [0.0, 15.255, 9.91], [1.19, 2.066, 12.11], [3.587, 6.212, 12.103], [1.2, 10.359, 12.109], [3.587, 14.498, 12.119], [3.639, 0.652, 12.11], [1.249, 4.787, 12.088], [3.645, 8.949, 12.096], [1.253, 13.083, 12.112], [3.529, 3.476, 12.093], [1.142, 7.638, 12.084], [3.535, 11.773, 12.106], [1.138, 15.912, 12.109], [3.572, 2.071, 14.287], [1.201, 6.213, 14.238], [3.612, 10.352, 14.287], [1.2, 14.497, 14.296], [1.231, 3.498, 14.297], [3.662, 7.64, 14.289], [1.262, 11.771, 14.321], [3.631, 15.922, 14.325], [1.142, 0.652, 14.317], [3.524, 4.783, 14.286], [1.173, 8.925, 14.293], [3.555, 13.071, 14.321], [2.375, -0.006, 16.497], [-0.056, 4.103, 16.456], [2.455, 8.318, 16.453], [0.023, 12.428, 16.496], [-0.013, 1.425, 16.528], [2.449, 5.638, 16.438], [0.104, 9.617, 16.521], [2.43, 13.806, 16.533], [2.295, 2.806, 16.521], [4.736, 6.785, 16.435], [2.41, 10.999, 16.526], [4.751, 15.185, 16.532], [5.667, 2.581, 18.806], [7.022, 0.21, 19.09], [9.456, 5.324, 18.798], [6.292, 9.847, 18.808], [7.297, 7.108, 18.805], [4.932, 12.211, 19.09], [8.37, 14.496, 18.834], [8.126, 2.237, 18.504], [4.684, 0.09, 18.36], [7.07, 4.482, 18.309], [8.62, 10.179, 18.507], [4.905, 7.943, 18.305], [7.276, 12.325, 18.364], [5.981, 14.494, 18.533], [7.427, 3.834, 20.732], [8.801, 1.469, 20.817], [5.974, 6.208, 20.977], [7.932, 10.949, 20.815], [4.509, 8.578, 20.722], [6.666, 13.323, 20.81], [5.281, 15.662, 20.808], [6.411, 1.528, 20.953], [7.681, 15.628, 21.0], [5.032, 3.871, 20.907], [6.904, 8.536, 20.906], [8.363, 6.194, 20.791], [5.537, 10.887, 20.954], [9.049, 13.351, 21.001], [5.635, 2.657, 22.939], [7.002, 0.289, 22.939], [9.052, 5.024, 22.939], [6.318, 9.758, 22.939], [7.685, 7.391, 22.939], [4.952, 12.125, 22.939], [8.368, 14.492, 22.939], [8.027, 2.657, 22.939], [4.61, 0.29, 22.939], [6.66, 5.024, 22.939], [8.71, 9.758, 22.939], [5.293, 7.391, 22.939], [7.343, 12.125, 22.939], [5.977, 14.492, 22.939], [7.343, 3.84, 24.96], [8.71, 1.473, 24.96], [5.977, 6.207, 24.96], [8.027, 10.942, 24.96], [4.61, 8.575, 24.96], [6.66, 13.309, 24.96], [5.293, 15.676, 24.96], [6.318, 1.473, 24.96], [7.685, 15.676, 24.96], [4.952, 3.84, 24.96], [7.002, 8.574, 24.96], [8.368, 6.207, 24.96], [5.635, 10.942, 24.96], [9.052, 13.309, 24.96]]}, "structure_relaxed_by_DFT": {"cell_angstrom": [[4.783, 0.0, 0.0], [0.0, 16.57, 0.0], [0.0, 0.0, 30.46]], "elements": ["Nb", "Nb", "Nb", "Nb", "Si", "Si", "Si", "Si", "Si", "Si", "Si", "Si", "Nb", "Nb", "Nb", "Nb", "Si", "Si", "Si", "Si", "Si", "Si", "Si", "Si", "Nb", "Nb", "Nb", "Nb", "Si", "Si", "Si", "Si", "Si", "Si", "Si", "Si", "Nb", "Nb", "Nb", "Nb", "Si", "Si", "Si", "Si", "Si", "Si", "Si", "Si", "Nb", "Nb", "Nb", "Nb", "Si", "Si", "Si", "Si", "Si", "Si", "Si", "Si", "Nb", "Nb", "Nb", "Nb", "Si", "Si", "Si", "Si", "Si", "Si", "Si", "Si", "Al", "Al", "Al", "Al", "Al", "Al", "Al", "Ni", "Ni", "Ni", "Ni", "Ni", "Ni", "Ni", "Al", "Al", "Al", "Al", "Al", "Al", "Al", "Ni", "Ni", "Ni", "Ni", "Ni", "Ni", "Ni", "Al", "Al", "Al", "Al", "Al", "Al", "Al", "Ni", "Ni", "Ni", "Ni", "Ni", "Ni", "Ni", "Al", "Al", "Al", "Al", "Al", "Al", "Al", "Ni", "Ni", "Ni", "Ni", "Ni", "Ni", "Ni"], "positions_angstrom": [[1.197, 2.074, 5.577], [3.588, 6.216, 5.577], [1.197, 10.359, 5.577], [3.588, 14.501, 5.577], [3.56, 0.678, 5.501], [1.168, 4.82, 5.501], [3.56, 8.963, 5.501], [1.168, 13.105, 5.501], [3.618, 3.471, 5.5], [1.226, 7.613, 5.5], [3.618, 11.756, 5.5], [1.226, 15.898, 5.5], [3.588, 2.073, 7.74], [1.196, 6.215, 7.74], [3.588, 10.358, 7.74], [1.196, 14.5, 7.74], [1.266, 3.479, 7.698], [3.658, 7.622, 7.698], [1.266, 11.764, 7.698], [3.658, 15.907, 7.698], [1.125, 0.667, 7.698], [3.516, 4.809, 7.698], [1.125, 8.952, 7.698], [3.516, 13.094, 7.698], [2.392, 0.0, 9.91], [0.0, 4.143, 9.91], [2.392, 8.285, 9.91], [0.0, 12.428, 9.91], [0.0, 1.315, 9.91], [2.392, 5.458, 9.91], [0.0, 9.6, 9.91], [2.392, 13.743, 9.91], [2.392, 2.828, 9.91], [0.0, 6.97, 9.91], [2.392, 11.113, 9.91], [0.0, 15.255, 9.91], [1.19, 2.069, 12.114], [3.587, 6.213, 12.102], [1.2, 10.356, 12.114], [3.587, 14.498, 12.12], [3.634, 0.65, 12.107], [1.25, 4.788, 12.087], [3.64, 8.942, 12.099], [1.247, 13.08, 12.111], [3.535, 3.483, 12.099], [1.142, 7.638, 12.088], [3.541, 11.776, 12.108], [1.144, 15.916, 12.112], [3.574, 2.069, 14.299], [1.197, 6.212, 14.254], [3.602, 10.354, 14.299], [1.196, 14.497, 14.31], [1.244, 3.508, 14.287], [3.672, 7.644, 14.281], [1.264, 11.78, 14.312], [3.638, 15.929, 14.314], [1.127, 0.643, 14.311], [3.504, 4.78, 14.281], [1.148, 8.916, 14.287], [3.537, 13.064, 14.314], [2.379, -0.015, 16.471], [-0.049, 4.089, 16.426], [2.438, 8.33, 16.428], [0.011, 12.435, 16.471], [-0.008, 1.43, 16.536], [2.448, 5.657, 16.462], [0.091, 9.642, 16.528], [2.426, 13.818, 16.541], [2.298, 2.777, 16.527], [4.725, 6.762, 16.461], [2.399, 10.988, 16.537], [4.747, 15.171, 16.541], [5.657, 2.568, 18.792], [7.015, 0.205, 19.071], [9.462, 5.322, 18.763], [6.298, 9.849, 18.791], [7.275, 7.093, 18.763], [4.94, 12.212, 19.071], [8.37, 14.494, 18.815], [8.117, 2.238, 18.505], [4.672, 0.097, 18.341], [7.05, 4.45, 18.278], [8.621, 10.179, 18.505], [4.905, 7.965, 18.28], [7.284, 12.321, 18.341], [5.978, 14.495, 18.514], [7.451, 3.831, 20.667], [8.809, 1.457, 20.779], [5.975, 6.207, 20.93], [7.925, 10.958, 20.779], [4.498, 8.584, 20.666], [6.67, 13.326, 20.77], [5.281, 15.66, 20.77], [6.423, 1.553, 20.928], [7.679, 15.63, 20.981], [5.051, 3.88, 20.886], [6.897, 8.532, 20.886], [8.366, 6.206, 20.743], [5.527, 10.86, 20.928], [9.054, 13.353, 20.982], [5.636, 2.657, 22.898], [7.002, 0.29, 22.898], [9.052, 5.024, 22.898], [6.319, 9.759, 22.898], [7.686, 7.392, 22.898], [4.952, 12.126, 22.898], [8.369, 14.493, 22.898], [8.027, 2.657, 22.898], [4.611, 0.29, 22.898], [6.661, 5.024, 22.898], [8.711, 9.759, 22.898], [5.294, 7.392, 22.898], [7.344, 12.126, 22.898], [5.977, 14.493, 22.898], [7.344, 3.841, 24.918], [8.711, 1.474, 24.918], [5.977, 6.208, 24.918], [8.027, 10.942, 24.918], [4.611, 8.575, 24.918], [6.661, 13.31, 24.918], [5.294, 15.677, 24.918], [6.319, 1.474, 24.918], [7.686, 15.677, 24.918], [4.952, 3.841, 24.918], [7.002, 8.575, 24.918], [8.369, 6.208, 24.918], [5.636, 10.942, 24.918], [9.052, 13.31, 24.918]]}, "run_times": ["search of a film's placings with PET-MAD (128 atoms): 74 s on 16 vCPUs (Intel Xeon).", "r²SCAN+rVV10 relaxation of a slab, 5 runs (56 to 128 atoms): 31 to 744 s each on 16 vCPUs (AMD EPYC, Intel Xeon)."]}